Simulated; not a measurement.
{"material": "Ba on AlSb(110)", "family": "semiconductors under one contact", "design": {"semiconductor": "AlSb", "face": "(110)", "contact": "Ba"}, "name": "Ba on AlSb(110)", "semiconductor": "AlSb", "semiconductor_face": "(110)", "contact": "Ba", "contact_structure": "bcc", "contact_space_group": "Im-3m", "spin": "none, so any magnetic order is left out", "terminating_element": null, "segregated_element": null, "method": "Periodic cells of alternating semiconductor and contact, each with two interfaces and its own orientation of the contact, which takes the strain. The learned potential PET-MAD chose each cell's endings and arrangement. Our DFT code then relaxed all but the semiconductor's middle in r²SCAN (PAW, 480 eV). A barrier joins r²SCAN's Fermi level to the bulk's HSE06 band edges through the electrostatic potential in that middle, with spin–orbit coupling in the valence edge. It and the interface energy are means of the cell's two interfaces. The interface energy is against the bulk semiconductor and the strained contact, whose strain energy is the learned potential's, at the chemical potentials given, which are in the middle of any range that is left free, and against the pure element for any added atoms. That with no reservoir has each cell at the potentials that favour it least, of those that the two crystals allow. A relaxation has settled once its forces are under 0.12 eV/Å and the next step promises under 0.03 eV, or once they are under 0.35 eV/Å and two steps have gained under 0.03 eV.", "check_against_measurements": {"summary": "The calculated electron barriers were compared with 84 published values, for cleanly laid metals and a few silicides on 16 semiconductors, and their difference between two semiconductors under one contact was 0.42 eV off (root mean square), or 0.38 eV without two partly finished cases. Diamond, SiC, GaN and ZnO were then set aside, as their barriers had been 0.6 to 1.2 eV off in separate checks of changing the contact, and on the other eleven it was 0.30 eV off, against 0.58 eV for predicting none, with barriers that were 0.16 eV too low on average, and nearly 0.4 eV on ZnS, ZnTe and CdTe. The difference between two contacts on one III–V crystal was worse than predicting none, and so was that between two nitrides or other such compounds on Si or Ge. On Ge, counting a later comparison, six of the seven contacts that were calculated under 0.35 eV measure 0.49 to 0.60. The ordered alloys, InAs, GaSb, AlSb, AlP, BP, BAs, BeTe, CdSe, the polar faces of CdS, compound contacts on any of these but Si and Ge, hole barriers, interface energies and the effect of changing the face are unchecked.", "properties": {"electron barrier": {"bar": "missed, with an error in a change of 0.42 eV, against a bar of 0.40 and 1.50 for predicting no change, once two partly finished cases are counted", "least_change_taken_as_resolved": "0.45 eV"}}, "failed": {"a barrier's change between two contacts on one III–V crystal": "an error in a change of 0.22 eV, against a bar of 0.40 and 0.17 for predicting no change", "a barrier's change between two nitrides or other such compounds on Si or Ge": "an error in a change of 0.36 eV, against a bar of 0.40 and 0.26 for predicting no change"}}, "notes": ["every interface is clean and at 0 K; the search lets the outer 3 to 4 Å of each crystal mix, which for a reactive metal can take up most or all of the contact, as that may be only 11 Å thick", "the search is short and can miss the lowest arrangement, and the barriers have no image lowering or band bending", "the k-mesh is shifted to leave out the zone's centre, so states at a band's very edge aren't sampled; a negative barrier means that the Fermi level lies in the band, and its size is rough", "VASP supplied the band edges' small steps from the k-mesh to the true extrema, and the spin–orbit shift"], "caution": "Some of these results are doubtful; see the notes after them.", "electron_barrier_eV": 0.84, "hole_barrier_eV": 0.73, "hse06_band_gap_eV": 1.57, "interface_energy_J_per_m2": -1.95, "interface_energy_with_no_reservoir_J_per_m2": -1.81, "values_are": "means over the cells", "cells_without_a_result": 0, "barrier_standard_error_eV": 0.14, "barrier_standard_error_is": "from the difference between a cell's two interfaces", "chemical_potentials_against_the_elements_eV": {"Al": -0.27, "Sb": -0.27, "Ba": 0.0}, "cells": [{"contact_face": "(110)", "contact_strains_percent": [5.7, 5.7], "area_angstrom2": 81.0, "formula": "Al35Ba21Sb41", "electron_barrier_eV": 0.91, "hole_barrier_eV": 0.67, "interface_energy_J_per_m2": -2.1, "rough_electron_barriers_at_the_semiconductors_upper_and_lower_faces_from_the_field_in_its_middle_eV": [0.62, 1.19], "k_mesh": [4, 4, 1], "largest_force_eV_per_angstrom": 0.059, "relaxation_settled": true, "thickest_mixed_layer_angstrom": 5.5, "contact_atoms": 21, "contact_atoms_over_3.6_angstrom_from_the_semiconductors": 3, "structure_from_the_learned_potential": {"lattice_angstrom": [[4.37, 6.18, 0.0], [-8.74, 6.18, 0.0], [5.021, -2.192, 41.968]], "species": ["Sb", "Sb", "Sb", "Sb", "Al", "Ba", "Ba", "Ba", "Al", "Ba", "Sb", "Al", "Sb", "Sb", "Al", "Al", "Sb", "Sb", "Sb", "Al", "Al", "Sb", "Al", "Al", "Al", "Sb", "Sb", "Al", "Al", "Al", "Sb", "Sb", "Sb", "Al", "Al", "Al", "Sb", "Sb", "Sb", "Al", "Al", "Al", "Sb", "Sb", "Sb", "Al", "Al", "Al", "Sb", "Sb", "Sb", "Al", "Al", "Al", "Sb", "Sb", "Sb", "Al", "Al", "Al", "Sb", "Sb", "Sb", "Sb", "Al", "Sb", "Al", "Sb", "Al", "Al", "Al", "Sb", "Sb", "Sb", "Al", "Ba", "Al", "Ba", "Ba", "Ba", "Ba", "Sb", "Sb", "Sb", "Sb", "Ba", "Ba", "Ba", "Ba", "Ba", "Ba", "Ba", "Ba", "Ba", "Ba", "Ba", "Ba"], "cartesian_positions_angstrom": [[1.884, 8.13, -17.48], [-1.858, 11.206, -16.221], [-3.008, 6.661, -18.49], [2.001, 3.68, -15.97], [-3.323, 4.8, -16.35], [-3.744, 8.211, -15.234], [-8.624, 7.111, -14.555], [0.097, 6.272, -14.328], [2.453, 3.84, -13.33], [-4.598, 4.624, -13.04], [-2.191, 2.065, -12.34], [-4.192, 9.239, -12.048], [-2.027, 7.823, -12.175], [-6.462, 7.669, -11.983], [2.15, 5.725, -11.526], [-2.213, 3.225, -9.95], [0.06, 4.766, -9.944], [-4.541, 10.866, -9.885], [-4.387, 4.781, -9.781], [-2.05, 9.246, -9.865], [2.072, 2.981, -9.752], [-2.16, 1.62, -7.737], [0.041, 6.198, -7.687], [-4.358, 6.181, -7.599], [4.342, 6.201, -7.624], [-2.191, 7.731, -7.656], [-6.558, 7.663, -7.58], [-2.185, 9.27, -5.463], [-6.555, 9.27, -5.463], [-2.185, 3.09, -5.463], [-4.37, 4.635, -5.463], [-4.37, 10.816, -5.463], [0.0, 4.635, -5.463], [-4.37, 6.18, -3.278], [-4.37, 12.361, -3.278], [0.0, 6.18, -3.278], [-2.185, 7.725, -3.278], [-6.555, 7.725, -3.278], [2.185, 7.725, -3.278], [-2.185, 9.27, -1.092], [-6.555, 9.27, -1.092], [-2.185, 3.09, -1.092], [-4.37, 4.635, -1.092], [-4.37, 10.816, -1.092], [0.0, 4.635, -1.092], [-4.37, 6.18, 1.092], [-8.74, 6.18, 1.092], [0.0, 6.18, 1.092], [-2.185, 7.725, 1.092], [-6.555, 7.725, 1.092], [2.185, 7.725, 1.092], [-2.185, 9.27, 3.278], [-6.555, 9.27, 3.278], [-2.185, 3.09, 3.278], [-4.37, 4.635, 3.278], [-4.37, 10.816, 3.278], [0.0, 4.635, 3.278], [-4.37, 6.18, 5.463], [-8.74, 6.18, 5.463], [0.0, 6.18, 5.463], [-2.185, 7.725, 5.463], [-6.555, 7.725, 5.463], [2.185, 7.725, 5.463], [-4.379, 10.733, 7.584], [-2.191, 3.203, 7.609], [0.065, 4.664, 7.616], [-6.579, 9.189, 7.665], [-4.41, 4.707, 7.711], [-2.089, 9.114, 7.716], [3.439, 6.014, 9.667], [0.458, 6.048, 9.877], [-2.268, 2.089, 10.047], [-1.908, 7.5, 10.068], [-6.524, 7.912, 10.024], [-4.07, 5.89, 10.164], [-2.604, 10.774, 10.653], [2.043, 4.262, 11.127], [-1.308, 4.862, 12.701], [-0.157, 8.843, 12.981], [-0.392, 0.935, 12.817], [-4.474, 7.865, 12.833], [2.002, 4.138, 13.831], [-6.476, 5.39, 14.019], [-2.184, 7.371, 15.485], [-1.891, 2.615, 15.541], [-4.247, 4.814, 16.506], [-4.052, 10.056, 16.241], [1.258, 1.692, 16.31], [0.656, 5.918, 16.376], [-5.977, 5.678, 20.709], [2.418, 4.17, 20.17], [-1.893, 2.708, 19.149], [-2.036, 7.593, 19.214], [-0.251, 1.03, 23.087], [-1.132, 5.375, 23.345], [-4.263, 3.187, 23.726], [-4.079, 8.622, 23.708]]}, "structure_relaxed_in_r2scan": {"lattice_angstrom": [[4.37, 6.18, 0.0], [-8.74, 6.18, 0.0], [5.064, -2.22, 42.031]], "species": ["Sb", "Sb", "Sb", "Sb", "Al", "Ba", "Ba", "Ba", "Al", "Ba", "Sb", "Al", "Sb", "Sb", "Al", "Al", "Sb", "Sb", "Sb", "Al", "Al", "Sb", "Al", "Al", "Al", "Sb", "Sb", "Al", "Al", "Al", "Sb", "Sb", "Sb", "Al", "Al", "Al", "Sb", "Sb", "Sb", "Al", "Al", "Al", "Sb", "Sb", "Sb", "Al", "Al", "Al", "Sb", "Sb", "Sb", "Al", "Al", "Al", "Sb", "Sb", "Sb", "Al", "Al", "Al", "Sb", "Sb", "Sb", "Sb", "Al", "Sb", "Al", "Sb", "Al", "Al", "Al", "Sb", "Sb", "Sb", "Al", "Ba", "Al", "Ba", "Ba", "Ba", "Ba", "Sb", "Sb", "Sb", "Sb", "Ba", "Ba", "Ba", "Ba", "Ba", "Ba", "Ba", "Ba", "Ba", "Ba", "Ba", "Ba"], "cartesian_positions_angstrom": [[1.836, 8.185, -17.534], [-1.826, 11.267, -16.255], [-3.023, 6.691, -18.509], [1.98, 3.662, -15.988], [-3.343, 4.819, -16.382], [-3.728, 8.219, -15.237], [-8.598, 7.101, -14.509], [0.066, 6.18, -14.21], [2.523, 3.869, -13.393], [-4.576, 4.642, -13.039], [-2.183, 2.06, -12.318], [-4.168, 9.288, -12.088], [-2.025, 7.836, -12.175], [-6.416, 7.692, -11.997], [2.195, 5.714, -11.533], [-2.219, 3.232, -9.938], [0.061, 4.759, -9.945], [-4.561, 10.844, -9.838], [-4.391, 4.782, -9.776], [-2.041, 9.23, -9.865], [2.07, 2.978, -9.746], [-2.172, 1.625, -7.723], [0.042, 6.19, -7.689], [-4.368, 6.186, -7.598], [4.326, 6.206, -7.608], [-2.193, 7.727, -7.65], [-6.574, 7.66, -7.576], [-2.185, 9.27, -5.463], [-6.555, 9.27, -5.463], [-2.185, 3.09, -5.463], [-4.37, 4.635, -5.463], [-4.37, 10.816, -5.463], [0.0, 4.635, -5.463], [-4.37, 6.18, -3.278], [-4.37, 12.361, -3.278], [0.0, 6.18, -3.278], [-2.185, 7.725, -3.278], [-6.555, 7.725, -3.278], [2.185, 7.725, -3.278], [-2.185, 9.27, -1.092], [-6.555, 9.27, -1.092], [-2.185, 3.09, -1.092], [-4.37, 4.635, -1.092], [-4.37, 10.816, -1.092], [0.0, 4.635, -1.092], [-4.37, 6.18, 1.092], [-8.74, 6.18, 1.092], [0.0, 6.18, 1.092], [-2.185, 7.725, 1.092], [-6.555, 7.725, 1.092], [2.185, 7.725, 1.092], [-2.185, 9.27, 3.278], [-6.555, 9.27, 3.278], [-2.185, 3.09, 3.278], [-4.37, 4.635, 3.278], [-4.37, 10.816, 3.278], [0.0, 4.635, 3.278], [-4.37, 6.18, 5.463], [-8.74, 6.18, 5.463], [0.0, 6.18, 5.463], [-2.185, 7.725, 5.463], [-6.555, 7.725, 5.463], [2.185, 7.725, 5.463], [-4.392, 10.746, 7.588], [-2.203, 3.187, 7.63], [0.042, 4.66, 7.618], [-6.58, 9.204, 7.662], [-4.416, 4.697, 7.689], [-2.112, 9.121, 7.713], [3.38, 5.98, 9.676], [0.493, 6.043, 9.888], [-2.274, 2.1, 10.076], [-1.916, 7.538, 10.035], [-6.476, 7.921, 10.009], [-4.069, 5.979, 10.072], [-2.566, 10.808, 10.64], [2.068, 4.249, 11.134], [-1.343, 4.885, 12.652], [-0.14, 8.792, 12.985], [-0.318, 0.952, 12.804], [-4.471, 7.868, 12.829], [1.954, 4.104, 13.808], [-6.447, 5.337, 14.005], [-2.206, 7.361, 15.501], [-1.894, 2.574, 15.536], [-4.251, 4.793, 16.502], [-4.088, 10.071, 16.254], [1.276, 1.642, 16.378], [0.648, 5.883, 16.357], [-5.942, 5.648, 20.747], [2.474, 4.214, 20.204], [-1.879, 2.702, 19.136], [-2.075, 7.607, 19.174], [-0.267, 1.032, 23.102], [-1.102, 5.411, 23.313], [-4.255, 3.227, 23.804], [-4.043, 8.638, 23.797]]}}, {"contact_face": "(110)", "contact_strains_percent": [-0.4, -0.4], "area_angstrom2": 108.0, "formula": "Al43Ba31Sb49", "electron_barrier_eV": 0.77, "hole_barrier_eV": 0.8, "interface_energy_J_per_m2": -1.79, "depth_of_the_deepest_atom_whose_bonding_differs_from_the_bulks_angstrom": 4.3, "k_mesh": [4, 2, 1], "largest_force_eV_per_angstrom": 0.055, "relaxation_settled": true, "thickest_mixed_layer_angstrom": 4.5, "contact_atoms": 31, "contact_atoms_over_3.6_angstrom_from_the_semiconductors": 6, "structure_from_the_learned_potential": {"lattice_angstrom": [[8.74, 0.0, 0.0], [0.0, 12.361, 0.0], [-0.35, -3.563, 40.762]], "species": ["Sb", "Sb", "Sb", "Sb", "Sb", "Ba", "Ba", "Ba", "Ba", "Ba", "Ba", "Al", "Al", "Al", "Sb", "Sb", "Al", "Sb", "Al", "Al", "Sb", "Sb", "Al", "Sb", "Al", "Al", "Al", "Sb", "Sb", "Al", "Al", "Al", "Al", "Sb", "Sb", "Sb", "Sb", "Al", "Al", "Al", "Al", "Sb", "Sb", "Sb", "Sb", "Al", "Al", "Al", "Al", "Sb", "Sb", "Sb", "Sb", "Al", "Al", "Al", "Al", "Sb", "Sb", "Sb", "Sb", "Al", "Al", "Al", "Al", "Sb", "Sb", "Sb", "Sb", "Al", "Al", "Al", "Al", "Sb", "Sb", "Sb", "Sb", "Al", "Sb", "Al", "Sb", "Sb", "Al", "Al", "Sb", "Al", "Al", "Al", "Al", "Sb", "Sb", "Sb", "Ba", "Sb", "Ba", "Al", "Ba", "Ba", "Ba", "Ba", "Ba", "Sb", "Sb", "Sb", "Sb", "Ba", "Ba", "Ba", "Ba", "Ba", "Ba", "Ba", "Ba", "Ba", "Ba", "Ba", "Ba", "Ba", "Ba", "Ba", "Ba", "Ba", "Ba"], "cartesian_positions_angstrom": [[5.595, 5.022, -15.408], [4.865, 9.456, -15.361], [1.136, 6.014, -14.185], [0.821, 0.908, -14.339], [5.44, 1.078, -13.899], [7.539, 3.66, -12.862], [3.061, 3.326, -12.982], [7.379, 10.724, -13.01], [3.136, 11.237, -12.778], [4.658, 7.138, -12.663], [0.703, 7.301, -11.05], [0.345, 0.947, -11.423], [6.246, 1.051, -11.299], [6.764, 9.154, -10.099], [3.871, 4.663, -9.965], [0.531, 10.872, -10.023], [2.947, 9.362, -10.013], [5.044, 11.246, -9.908], [1.617, 2.866, -9.802], [6.026, 3.052, -9.675], [8.283, 4.541, -9.648], [2.194, 7.819, -7.728], [4.281, 6.144, -7.702], [6.494, 7.774, -7.726], [0.08, 12.286, -7.702], [4.463, 12.404, -7.569], [8.661, 6.222, -7.59], [6.624, 1.522, -7.564], [2.214, 1.497, -7.604], [2.185, 3.09, -5.463], [2.185, 9.27, -5.463], [6.555, 3.09, -5.463], [6.555, 9.27, -5.463], [0.0, 10.816, -5.463], [0.0, 4.635, -5.463], [4.37, 10.816, -5.463], [4.37, 4.635, -5.463], [4.37, 6.18, -3.278], [4.37, 0.0, -3.278], [0.0, 6.18, -3.278], [0.0, 0.0, -3.278], [2.185, 1.545, -3.278], [2.185, 7.725, -3.278], [6.555, 1.545, -3.278], [6.555, 7.725, -3.278], [6.555, 9.27, -1.092], [6.555, 3.09, -1.092], [2.185, 9.27, -1.092], [2.185, 3.09, -1.092], [4.37, 4.635, -1.092], [4.37, 10.816, -1.092], [0.0, 4.635, -1.092], [0.0, 10.816, -1.092], [0.0, 0.0, 1.092], [0.0, 6.18, 1.092], [4.37, 0.0, 1.092], [4.37, 6.18, 1.092], [6.555, 7.725, 1.092], [6.555, 1.545, 1.092], [2.185, 7.725, 1.092], [2.185, 1.545, 1.092], [2.185, 3.09, 3.278], [2.185, 9.27, 3.278], [6.555, 3.09, 3.278], [6.555, 9.27, 3.278], [0.0, 10.816, 3.278], [0.0, 4.635, 3.278], [4.37, 10.816, 3.278], [4.37, 4.635, 3.278], [4.37, 6.18, 5.463], [4.37, 0.0, 5.463], [0.0, 6.18, 5.463], [0.0, 0.0, 5.463], [2.185, 1.545, 5.463], [2.185, 7.725, 5.463], [6.555, 1.545, 5.463], [6.555, 7.725, 5.463], [6.614, 8.912, 7.713], [0.024, 10.825, 7.646], [2.237, 3.229, 7.643], [4.464, 10.73, 7.598], [4.426, 4.807, 7.819], [6.482, 2.995, 7.781], [2.211, 9.265, 7.671], [8.668, 4.723, 7.694], [4.846, 7.299, 9.14], [8.209, 7.16, 9.112], [0.415, -0.016, 9.839], [3.937, 11.972, 9.868], [2.388, 1.826, 9.998], [6.48, 1.266, 10.157], [2.073, 7.97, 10.162], [6.841, 10.122, 10.603], [6.52, 6.552, 11.162], [3.753, 4.664, 11.74], [1.981, 10.594, 11.325], [8.469, 3.892, 10.931], [4.412, 0.583, 13.016], [0.083, 0.79, 13.16], [4.378, 8.404, 12.993], [8.698, 7.69, 13.36], [1.057, 4.318, 14.065], [2.105, 10.532, 14.141], [6.646, 10.552, 14.293], [5.1, 5.725, 15.033], [7.393, 3.658, 16.409], [3.12, 3.382, 16.6], [2.286, 7.199, 16.484], [0.121, 11.439, 16.797], [6.422, 7.995, 17.039], [4.446, 11.584, 16.727], [0.224, 5.68, 20.322], [4.616, 5.778, 20.789], [3.036, 9.665, 20.195], [1.33, 1.45, 20.278], [7.408, 9.89, 20.613], [5.71, 1.477, 20.698], [1.839, 7.587, 24.025], [6.466, 8.339, 24.194], [3.655, 11.257, 24.084], [2.789, 3.301, 24.03], [-0.537, 12.34, 24.332], [7.257, 3.996, 24.474]]}, "structure_relaxed_in_r2scan": {"lattice_angstrom": [[8.74, 0.0, 0.0], [0.0, 12.361, 0.0], [-0.244, -3.565, 41.021]], "species": ["Sb", "Sb", "Sb", "Sb", "Sb", "Ba", "Ba", "Ba", "Ba", "Ba", "Ba", "Al", "Al", "Al", "Sb", "Sb", "Al", "Sb", "Al", "Al", "Sb", "Sb", "Al", "Sb", "Al", "Al", "Al", "Sb", "Sb", "Al", "Al", "Al", "Al", "Sb", "Sb", "Sb", "Sb", "Al", "Al", "Al", "Al", "Sb", "Sb", "Sb", "Sb", "Al", "Al", "Al", "Al", "Sb", "Sb", "Sb", "Sb", "Al", "Al", "Al", "Al", "Sb", "Sb", "Sb", "Sb", "Al", "Al", "Al", "Al", "Sb", "Sb", "Sb", "Sb", "Al", "Al", "Al", "Al", "Sb", "Sb", "Sb", "Sb", "Al", "Sb", "Al", "Sb", "Sb", "Al", "Al", "Sb", "Al", "Al", "Al", "Al", "Sb", "Sb", "Sb", "Ba", "Sb", "Ba", "Al", "Ba", "Ba", "Ba", "Ba", "Ba", "Sb", "Sb", "Sb", "Sb", "Ba", "Ba", "Ba", "Ba", "Ba", "Ba", "Ba", "Ba", "Ba", "Ba", "Ba", "Ba", "Ba", "Ba", "Ba", "Ba", "Ba", "Ba"], "cartesian_positions_angstrom": [[5.553, 5.025, -15.202], [4.911, 9.38, -15.227], [1.183, 5.888, -14.291], [0.903, 0.897, -14.363], [5.499, 1.012, -13.982], [7.608, 3.606, -12.899], [3.157, 3.295, -12.971], [7.452, 10.709, -13.089], [3.17, 11.213, -12.798], [4.694, 7.153, -12.534], [0.67, 7.299, -11.191], [0.364, 0.917, -11.44], [6.271, 1.025, -11.364], [6.784, 9.182, -10.077], [3.895, 4.643, -9.932], [0.526, 10.862, -9.99], [2.913, 9.346, -9.999], [5.02, 11.224, -9.91], [1.657, 2.848, -9.817], [6.059, 3.04, -9.731], [8.326, 4.54, -9.691], [2.192, 7.811, -7.727], [4.276, 6.139, -7.703], [6.501, 7.771, -7.726], [0.06, 12.289, -7.693], [4.458, 12.406, -7.578], [8.669, 6.203, -7.618], [6.609, 1.542, -7.576], [2.198, 1.493, -7.596], [2.185, 3.09, -5.463], [2.185, 9.27, -5.463], [6.555, 3.09, -5.463], [6.555, 9.27, -5.463], [0.0, 10.816, -5.463], [0.0, 4.635, -5.463], [4.37, 10.816, -5.463], [4.37, 4.635, -5.463], [4.37, 6.18, -3.278], [4.37, 0.0, -3.278], [0.0, 6.18, -3.278], [0.0, 0.0, -3.278], [2.185, 1.545, -3.278], [2.185, 7.725, -3.278], [6.555, 1.545, -3.278], [6.555, 7.725, -3.278], [6.555, 9.27, -1.092], [6.555, 3.09, -1.092], [2.185, 9.27, -1.092], [2.185, 3.09, -1.092], [4.37, 4.635, -1.092], [4.37, 10.816, -1.092], [0.0, 4.635, -1.092], [0.0, 10.816, -1.092], [0.0, 0.0, 1.092], [0.0, 6.18, 1.092], [4.37, 0.0, 1.092], [4.37, 6.18, 1.092], [6.555, 7.725, 1.092], [6.555, 1.545, 1.092], [2.185, 7.725, 1.092], [2.185, 1.545, 1.092], [2.185, 3.09, 3.278], [2.185, 9.27, 3.278], [6.555, 3.09, 3.278], [6.555, 9.27, 3.278], [0.0, 10.816, 3.278], [0.0, 4.635, 3.278], [4.37, 10.816, 3.278], [4.37, 4.635, 3.278], [4.37, 6.18, 5.463], [4.37, 0.0, 5.463], [0.0, 6.18, 5.463], [0.0, 0.0, 5.463], [2.185, 1.545, 5.463], [2.185, 7.725, 5.463], [6.555, 1.545, 5.463], [6.555, 7.725, 5.463], [6.508, 8.912, 7.727], [-0.029, 10.829, 7.642], [2.26, 3.172, 7.667], [4.428, 10.733, 7.612], [4.436, 4.761, 7.773], [6.536, 2.977, 7.827], [2.175, 9.272, 7.693], [8.679, 4.704, 7.638], [4.772, 7.213, 9.148], [8.109, 7.157, 9.072], [0.442, 0.061, 9.801], [3.576, 11.555, 10.011], [2.54, 1.732, 9.986], [6.708, 1.524, 10.213], [1.888, 7.882, 10.071], [6.724, 10.245, 10.588], [6.519, 6.572, 11.143], [4.252, 4.288, 11.932], [1.528, 10.428, 11.306], [8.9, 4.11, 10.877], [4.242, 0.448, 12.912], [-0.068, 0.845, 13.143], [4.192, 8.349, 12.873], [8.534, 7.649, 13.496], [1.277, 4.325, 14.057], [1.923, 10.501, 14.121], [6.511, 10.536, 14.242], [5.192, 5.83, 15.09], [7.617, 3.904, 16.453], [3.29, 3.376, 16.603], [2.318, 7.274, 16.671], [-0.05, 11.62, 16.771], [6.417, 8.144, 17.078], [4.29, 11.545, 16.658], [0.286, 5.657, 20.474], [4.636, 5.67, 20.56], [3.191, 9.743, 20.412], [1.488, 1.497, 20.406], [7.577, 9.769, 20.65], [5.909, 1.38, 20.55], [2.121, 7.575, 24.213], [6.533, 8.199, 24.311], [3.662, 11.361, 24.371], [2.982, 3.309, 24.255], [-0.603, 12.215, 24.517], [7.334, 3.895, 24.659]]}}], "notes_on_the_results": {"notes": ["in cells 1 and 2 the two interfaces together are rich in the semiconductor's anions, as the search could choose among a face's endings and add atoms; a real contact with fewer to draw on could have another barrier", "in all of its cells the two crystals have mixed, so the interface isn't abrupt: the barrier there is that of the mixed layer found, and not of the contact's own crystal and face, and the interface energy includes the heat of that reaction, as far as this thin cell and short search let it go", "the search could add or remove atoms at the chemical potentials given, as if from a reservoir, and the interface energy includes what that gained; had the two crystals been their only source, with pure elements left over, the same cells would give −1.81 J/m², or less if those elements reacted in turn"]}, "run_times": ["structure search with the learned potential PET-MAD, 2 runs (97 to 123 atoms): 524 to 906 s each on 16 vCPUs (AMD EPYC).", "r²SCAN relaxation in our DFT code, 2 runs (97 to 123 atoms): 98 to 374 s each on 16 vCPUs (AMD EPYC).", "r²SCAN single point in our DFT code (97 atoms): 284 s on 16 vCPUs (AMD EPYC).", "r²SCAN single point in our DFT code (123 atoms): 173 s on 16 vCPUs (Intel Xeon)."]}